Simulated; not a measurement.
{"material": "amorphous Fe₇₂B₂₀Co₈", "nominal_atomic_percent": {"B": 20.0, "Co": 8.0, "Fe": 72.0}, "how_its_cells_were_made": "The learned potential PET-OMat-S 1.0 cooled 4 melts of about 100 atoms (starting temperature 2600 to 2700 K) at 72 to 75 K/ps, with its pressure corrected to DFT's, to 45% of their starting temperature, and then to 300 K in a few ps. VASP, in r²SCAN at one k-point, with collinear spin from a ferromagnetic start, then relaxed each glass's atoms and volume at 0 K. So fast a quench leaves more disorder than a real glass has, and the composition may really crystallise or unmix.", "cell": "Number 3 of 4. One cell's values scatter about the glass's.", "atoms_in_the_cell": {"B": 20, "Co": 8, "Fe": 72}, "structure": {"method": "A learned potential's quench, relaxed in r²SCAN by VASP.", "cubic_cell_side_angstrom": 10.155, "positions_angstrom": {"B": [[9.56, 2.07, 5.51], [2.07, 9.69, 0.56], [7.01, 8.97, 1.81], [9.88, 3.89, 1.55], [8.76, 1.23, 2.51], [2.81, 5.44, 4.05], [0.59, 5.8, 9.33], [5.24, 5.56, 8.34], [2.64, 4.64, 5.74], [5.38, 8.9, 2.47], [6.89, 4.06, 0.07], [4.35, 1.88, 2.79], [0.17, 8.01, 1.82], [5.76, 1.85, 7.02], [7.68, 3.59, 3.79], [2.83, 3.49, 9.52], [7.89, 3.75, 7.34], [5.59, 5.85, 3.22], [2.35, 0.66, 7.93], [2.68, 8.67, 4.37]], "Co": [[2.49, 6.83, 5.64], [6.5, 3.29, 5.72], [0.09, 1.92, 1.3], [9.74, 7.31, 3.57], [0.1, 7.88, 7.01], [4.22, 0.58, 7.12], [6.4, 9.43, 4.17], [0.77, 8.74, 4.92]], "Fe": [[9.96, 9.6, 0.56], [7.23, 7.33, 3.39], [6.75, 5.08, 1.79], [8.82, 9.4, 2.83], [3.45, 9.39, 9.15], [2.11, 7.05, 8.25], [4.83, 4.61, 10.14], [4.44, 6.95, 7.03], [6.73, 5.48, 6.92], [3.43, 3.19, 1.35], [8.6, 9.12, 5.4], [3.7, 0.7, 1.23], [8.39, 7.24, 1.35], [6.06, 3.51, 8.3], [1.03, 9.38, 8.71], [1.28, 2.97, 5.26], [7.81, 7.67, 7.52], [4.22, 2.05, 8.99], [3.92, 5.5, 2.2], [6.85, 6.18, 9.45], [0.38, 0.59, 6.65], [6.46, 0.84, 8.76], [8.69, 9.77, 8.15], [3.53, 8.33, 1.54], [5.47, 9.66, 0.42], [1.92, 7.04, 2.99], [5.12, 1.43, 4.8], [4.41, 7.4, 3.84], [6.55, 10.06, 6.4], [7.9, 0.68, 0.62], [4.23, 7.04, 9.61], [0.12, 0.73, 4.08], [3.38, 3.37, 4.04], [3.99, 10.0, 3.4], [7.92, 2.98, 1.79], [8.85, 4.06, 5.51], [8.0, 1.7, 6.93], [5.8, 2.35, 0.7], [2.05, 1.76, 2.84], [8.83, 6.52, 5.57], [8.2, 2.81, 9.3], [8.75, 5.0, 0.22], [6.94, 5.3, 4.51], [6.3, 0.86, 2.5], [9.72, 2.96, 3.49], [8.97, 5.39, 7.99], [1.02, 5.13, 7.19], [9.55, 7.47, 9.32], [0.41, 5.94, 1.36], [8.89, 5.2, 2.98], [0.72, 5.37, 4.63], [5.59, 8.69, 8.12], [1.99, 1.46, 10.0], [4.42, 9.04, 5.59], [2.39, 8.99, 6.78], [1.58, 7.72, 0.34], [9.93, 3.08, 7.38], [4.15, 3.06, 6.36], [3.42, 4.79, 7.88], [7.78, 1.53, 4.4], [2.46, 5.39, 0.26], [5.66, 3.45, 3.25], [0.72, 3.76, 9.71], [6.38, 7.51, 5.64], [2.51, 0.75, 5.26], [7.41, 8.59, 9.86], [10.02, 1.35, 9.03], [4.64, 5.24, 5.15], [1.51, 9.49, 2.6], [5.74, 7.17, 1.37], [1.56, 4.27, 2.6], [2.1, 2.64, 7.64]]}}, "density": {"method": "The volume that VASP's r²SCAN gave after the learned potential's quench.", "known_error": "Against 31 measured amorphous metals it was 3% high on average, and its root-mean-square error in a change was 9%.", "g_per_cm3": 7.47}}